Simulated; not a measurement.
{"series": "On the (100) face of a rock-salt oxide, a metal atom takes 2 CF₃COO", "what_changes": "the compound", "about": "These values are gathered from the members' own records, and the series may have further members that aren't given here. A pair of members is compared in the methods that have both. The methods disagree on it if two put it in opposite orders, each by more than any stated margin, and it's otherwise too close to tell if one is within that margin. Signs are counted likewise. A percentage is null where the mean size is within the margin. Agreement between methods doesn't show that they're right.", "quantities": [{"quantity": "the energy to take up the last ligand from its acid, in eV", "methods_and_checks": ["A model of a step in thermal atomic layer etching. Materials and reagents are varied systematically, so this pair needn't be a known or workable etch. Each value is the energy of its equation's right side less the left, so a large positive one is a very unfavourable step. What isn't in square brackets is a gas. Each gas is the one written molecule, though some would condense or form dimers, as those of Al and Ga do strongly. Plane-wave PAW DFT, with no zero-point terms. Learned potentials proposed the structures, r²SCAN+rVV10 converged them, and any other method is a single point on those. RPBE has no dispersion term, so can put a state that dispersion binds, as it does a large adsorbed molecule, far too high. This sort missed our check against whether acetylacetone etches oxide powders continuously, a little or not at all, which tests only an order. Over 9 cases, the energy of an atom's whole removal from one flat face in r²SCAN+rVV10 put 7 of 20 like pairs (35%) in the measured order, where the mark was 75% and chance gives 50%. So these energies alone don't tell which oxides an acid etches. No other acid was tested. Split afterwards, 4 of 6 pairs of one valence were right, but only 3 of the other 14. The likely reason is that these energies lack the entropy of the gas that is used up, and so favour a metal that takes more ligands. With two or more ligands on the atom, one search alone can miss a far lower form. "], "members": [{"member": "CoO", "note": "[Co with 1 CF₃COO, 1 H] + CF₃COOH → [Co with 2 CF₃COO, 2 H]. With 2 CF₃COO, a form with a ligand on a neighbouring atom may lie lower. HSE06-D3(BJ), RPBE and rev-vdW-DF2 are less sure here. Its own record lists a doubt.", "r²SCAN+rVV10": -1.56, "HSE06-D3(BJ)": -1.09, "rev-vdW-DF2": -1.96, "RPBE": -0.97}, {"member": "MgO", "note": "[Mg with 1 CF₃COO, 1 H] + CF₃COOH → [Mg with 2 CF₃COO, 2 H]. By a learned potential, the surface with 2 CF₃COO on its Mg atom and 2 H on its O atoms is metastable by about 0.9 eV.", "r²SCAN+rVV10": -1.15, "HSE06-D3(BJ)": -0.99, "rev-vdW-DF2": -0.85, "RPBE": 0.09, "ωB97M-V": -1.11}], "agreement": {"margin": 0.03, "all methods but RPBE": {"on_each_member's_sign": {"agree": 2, "disagree": 0}, "on_each_pair's_order": {"agree": 1, "disagree": 0}}, "all methods": {"on_each_member's_sign": {"agree": 1, "disagree": 1}, "on_each_pair's_order": {"agree": 1, "disagree": 0}}, "HSE06-D3(BJ) against r²SCAN+rVV10": {"on_each_member's_sign": {"agree": 2, "disagree": 0}, "on_each_pair's_order": {"agree": 1, "disagree": 0}, "mean_difference": 0.315, "mean_absolute_difference_as_percent_of_the_mean_size": 23.2, "mean_absolute_difference_in_changes_between_members_as_percent_of_their_mean_size": 75.6}, "rev-vdW-DF2 against r²SCAN+rVV10": {"on_each_member's_sign": {"agree": 2, "disagree": 0}, "on_each_pair's_order": {"agree": 1, "disagree": 0}, "mean_difference": -0.05, "mean_absolute_difference_as_percent_of_the_mean_size": 25.8, "mean_absolute_difference_in_changes_between_members_as_percent_of_their_mean_size": 170.7}, "RPBE against r²SCAN+rVV10": {"on_each_member's_sign": {"agree": 1, "disagree": 1}, "on_each_pair's_order": {"agree": 1, "disagree": 0}, "mean_difference": 0.915, "mean_absolute_difference_as_percent_of_the_mean_size": 67.5, "mean_absolute_difference_in_changes_between_members_as_percent_of_their_mean_size": 158.5}}}, {"quantity": "the energy for the atom to leave with its ligands, in eV", "methods_and_checks": ["A model of a step in thermal atomic layer etching. Materials and reagents are varied systematically, so this pair needn't be a known or workable etch. Each value is the energy of its equation's right side less the left, so a large positive one is a very unfavourable step. What isn't in square brackets is a gas. Each gas is the one written molecule, though some would condense or form dimers, as those of Al and Ga do strongly. Plane-wave PAW DFT, with no zero-point terms. Learned potentials proposed the structures, r²SCAN+rVV10 converged them, and any other method is a single point on those. RPBE has no dispersion term, so can put a state that dispersion binds, as it does a large adsorbed molecule, far too high. This sort missed our check against whether acetylacetone etches oxide powders continuously, a little or not at all, which tests only an order. Over 9 cases, the energy of an atom's whole removal from one flat face in r²SCAN+rVV10 put 7 of 20 like pairs (35%) in the measured order, where the mark was 75% and chance gives 50%. So these energies alone don't tell which oxides an acid etches. No other acid was tested. Split afterwards, 4 of 6 pairs of one valence were right, but only 3 of the other 14. The likely reason is that these energies lack the entropy of the gas that is used up, and so favour a metal that takes more ligands. With two or more ligands on the atom, one search alone can miss a far lower form. "], "members": [{"member": "CoO", "note": "[Co with 2 CF₃COO, 2 H] → [vacancy, 2 H] + Co(CF₃COO)₂. With 2 CF₃COO, a form with a ligand on a neighbouring atom may lie lower. HSE06-D3(BJ), RPBE and rev-vdW-DF2 are less sure here. Its own record lists a doubt.", "r²SCAN+rVV10": 3.88, "HSE06-D3(BJ)": 3.46, "rev-vdW-DF2": 3.44, "RPBE": 1.28}, {"member": "MgO", "note": "[Mg with 2 CF₃COO, 2 H] → [vacancy, 2 H] + Mg(CF₃COO)₂. By a learned potential, the surface with 2 CF₃COO on its Mg atom and 2 H on its O atoms is metastable by about 0.9 eV.", "r²SCAN+rVV10": 3.74, "HSE06-D3(BJ)": 3.82, "rev-vdW-DF2": 3.04, "RPBE": 1.07, "ωB97M-V": 3.72}], "agreement": {"margin": 0.03, "all methods but RPBE": {"on_each_member's_sign": {"agree": 2, "disagree": 0}, "on_each_pair's_order": {"agree": 0, "disagree": 1}}, "all methods": {"on_each_member's_sign": {"agree": 2, "disagree": 0}, "on_each_pair's_order": {"agree": 0, "disagree": 1}}, "HSE06-D3(BJ) against r²SCAN+rVV10": {"on_each_member's_sign": {"agree": 2, "disagree": 0}, "on_each_pair's_order": {"agree": 0, "disagree": 1}, "mean_difference": -0.17, "mean_absolute_difference_as_percent_of_the_mean_size": 6.6, "mean_absolute_difference_in_changes_between_members_as_percent_of_their_mean_size": 357.1}, "rev-vdW-DF2 against r²SCAN+rVV10": {"on_each_member's_sign": {"agree": 2, "disagree": 0}, "on_each_pair's_order": {"agree": 1, "disagree": 0}, "mean_difference": -0.57, "mean_absolute_difference_as_percent_of_the_mean_size": 15.0, "mean_absolute_difference_in_changes_between_members_as_percent_of_their_mean_size": 185.7}, "RPBE against r²SCAN+rVV10": {"on_each_member's_sign": {"agree": 2, "disagree": 0}, "on_each_pair's_order": {"agree": 1, "disagree": 0}, "mean_difference": -2.63, "mean_absolute_difference_as_percent_of_the_mean_size": 69.2, "mean_absolute_difference_in_changes_between_members_as_percent_of_their_mean_size": 50.0}}}, {"quantity": "the energy of the whole removal from this site, in eV", "methods_and_checks": ["A model of a step in thermal atomic layer etching. Materials and reagents are varied systematically, so this pair needn't be a known or workable etch. Each value is the energy of its equation's right side less the left, so a large positive one is a very unfavourable step. What isn't in square brackets is a gas. Each gas is the one written molecule, though some would condense or form dimers, as those of Al and Ga do strongly. Plane-wave PAW DFT, with no zero-point terms. Learned potentials proposed the structures, r²SCAN+rVV10 converged them, and any other method is a single point on those. RPBE has no dispersion term, so can put a state that dispersion binds, as it does a large adsorbed molecule, far too high. This sort missed our check against whether acetylacetone etches oxide powders continuously, a little or not at all, which tests only an order. Over 9 cases, the energy of an atom's whole removal from one flat face in r²SCAN+rVV10 put 7 of 20 like pairs (35%) in the measured order, where the mark was 75% and chance gives 50%. So these energies alone don't tell which oxides an acid etches. No other acid was tested. Split afterwards, 4 of 6 pairs of one valence were right, but only 3 of the other 14. The likely reason is that these energies lack the entropy of the gas that is used up, and so favour a metal that takes more ligands. With two or more ligands on the atom, one search alone can miss a far lower form. "], "members": [{"member": "CoO", "note": "[surface] + 2 CF₃COOH → [vacancy, 2 H] + Co(CF₃COO)₂. HSE06-D3(BJ), RPBE and rev-vdW-DF2 are less sure here. Its own record lists a doubt.", "r²SCAN+rVV10": 0.47, "HSE06-D3(BJ)": 0.7, "rev-vdW-DF2": 0.02, "RPBE": 0.04}, {"member": "MgO", "note": "[surface] + 2 CF₃COOH → [vacancy, 2 H] + Mg(CF₃COO)₂.", "r²SCAN+rVV10": 0.54, "HSE06-D3(BJ)": 0.85, "rev-vdW-DF2": 0.53, "RPBE": 0.46, "ωB97M-V": 0.61}], "agreement": {"margin": 0.03, "all methods but RPBE": {"on_each_member's_sign": {"agree": 1, "disagree": 0, "too_close_to_tell": 1}, "on_each_pair's_order": {"agree": 1, "disagree": 0}}, "all methods": {"on_each_member's_sign": {"agree": 1, "disagree": 0, "too_close_to_tell": 1}, "on_each_pair's_order": {"agree": 1, "disagree": 0}}, "HSE06-D3(BJ) against r²SCAN+rVV10": {"on_each_member's_sign": {"agree": 2, "disagree": 0}, "on_each_pair's_order": {"agree": 1, "disagree": 0}, "mean_difference": 0.27, "mean_absolute_difference_as_percent_of_the_mean_size": 53.5, "mean_absolute_difference_in_changes_between_members_as_percent_of_their_mean_size": 114.3}, "rev-vdW-DF2 against r²SCAN+rVV10": {"on_each_member's_sign": {"agree": 1, "disagree": 0, "too_close_to_tell": 1}, "on_each_pair's_order": {"agree": 1, "disagree": 0}, "mean_difference": -0.23, "mean_absolute_difference_as_percent_of_the_mean_size": 45.5, "mean_absolute_difference_in_changes_between_members_as_percent_of_their_mean_size": 628.6}, "RPBE against r²SCAN+rVV10": {"on_each_member's_sign": {"agree": 2, "disagree": 0}, "on_each_pair's_order": {"agree": 1, "disagree": 0}, "mean_difference": -0.255, "mean_absolute_difference_as_percent_of_the_mean_size": 50.5, "mean_absolute_difference_in_changes_between_members_as_percent_of_their_mean_size": 500.0}}}, {"quantity": "the energy of the whole removal from the bulk crystal, in eV", "methods_and_checks": ["A model of a step in thermal atomic layer etching. Materials and reagents are varied systematically, so this pair needn't be a known or workable etch. Each value is the energy of its equation's right side less the left, so a large positive one is a very unfavourable step. What isn't in square brackets is a gas. Each gas is the one written molecule, though some would condense or form dimers, as those of Al and Ga do strongly. Plane-wave PAW DFT, with no zero-point terms. Learned potentials proposed the structures, r²SCAN+rVV10 converged them, and any other method is a single point on those. RPBE has no dispersion term, so can put a state that dispersion binds, as it does a large adsorbed molecule, far too high. This sort missed our check against whether acetylacetone etches oxide powders continuously, a little or not at all, which tests only an order. Over 9 cases, the energy of an atom's whole removal from one flat face in r²SCAN+rVV10 put 7 of 20 like pairs (35%) in the measured order, where the mark was 75% and chance gives 50%. So these energies alone don't tell which oxides an acid etches. No other acid was tested. Split afterwards, 4 of 6 pairs of one valence were right, but only 3 of the other 14. The likely reason is that these energies lack the entropy of the gas that is used up, and so favour a metal that takes more ligands. With two or more ligands on the atom, one search alone can miss a far lower form. "], "members": [{"member": "CoO", "note": "[Co's share of the crystal] + 2 CF₃COOH → Co(CF₃COO)₂ + H₂O. Its own record lists a doubt.", "r²SCAN+rVV10": 1.14, "HSE06-D3(BJ)": 1.0, "rev-vdW-DF2": 1.02, "RPBE": 0.23}, {"member": "MgO", "note": "[Mg's share of the crystal] + 2 CF₃COOH → Mg(CF₃COO)₂ + H₂O.", "r²SCAN+rVV10": 0.99, "HSE06-D3(BJ)": 1.22, "rev-vdW-DF2": 0.79, "RPBE": 0.25, "ωB97M-V": 1.0}], "agreement": {"margin": 0.03, "all methods but RPBE": {"on_each_member's_sign": {"agree": 2, "disagree": 0}, "on_each_pair's_order": {"agree": 0, "disagree": 1}}, "all methods": {"on_each_member's_sign": {"agree": 2, "disagree": 0}, "on_each_pair's_order": {"agree": 0, "disagree": 1}}, "HSE06-D3(BJ) against r²SCAN+rVV10": {"on_each_member's_sign": {"agree": 2, "disagree": 0}, "on_each_pair's_order": {"agree": 0, "disagree": 1}, "mean_difference": 0.045, "mean_absolute_difference_as_percent_of_the_mean_size": 17.4, "mean_absolute_difference_in_changes_between_members_as_percent_of_their_mean_size": 246.7}, "rev-vdW-DF2 against r²SCAN+rVV10": {"on_each_member's_sign": {"agree": 2, "disagree": 0}, "on_each_pair's_order": {"agree": 1, "disagree": 0}, "mean_difference": -0.16, "mean_absolute_difference_as_percent_of_the_mean_size": 15.0, "mean_absolute_difference_in_changes_between_members_as_percent_of_their_mean_size": 53.3}, "RPBE against r²SCAN+rVV10": {"on_each_member's_sign": {"agree": 2, "disagree": 0}, "on_each_pair's_order": {"agree": 0, "disagree": 0, "too_close_to_tell": 1}, "mean_difference": -0.825, "mean_absolute_difference_as_percent_of_the_mean_size": 77.5, "mean_absolute_difference_in_changes_between_members_as_percent_of_their_mean_size": 113.3}}}]}